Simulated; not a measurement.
{"formula": "La2Ir4GaSb3", "space_group": "P-4m2", "property": "orbital make-up of the electronic states", "method": {"name": "r²SCAN, with Löwdin's projections of the states", "program": "our DFT code", "known_error": "In our tests on 61 crystals, our DFT code and VASP agreed within 0.05 eV on a centre and 1 point on a share nine times in ten, but another choice of orbitals often changes a share by 10 to 60% of itself, and typically moves a centre by 0.1 eV, or by 0.3 for an early metal's d and 0.7 for a metal's p."}, "notes": ["Our DFT code projects the states on free atoms' orbitals, made orthogonal by Löwdin's method, and our own script averages over energy, so counts and shares are approximate.", "A shell's centre is the mean energy of the middle 80% of its filled states, over all its element's atoms, and its marks are the means around their 10% and 90% points. Its count includes its share of the bonds, so a formally empty shell has one too.", "Energies are from the Fermi level, and states are counted down to −12 eV, or −17 for La 5d, Ga 4s, Ga 4p, Sb 5s and Sb 5p. A shell may have gaps between its marks, so its centre is a mean and needn't be a level. Weight in a distant band can pull a mark far out, and the centre too.", "Densities of states are of both spins, and are converged to about 5%, except beside narrow peaks and in dips. Those at the Fermi level are averaged over about 0.1 eV, so beside a steep edge they take in its tail.", "The rest of the states lies in shells that aren't named, such as most elements' outer s, or in no orbital, as between the atoms. Most metals' empty p shells aren't projected on, so their neighbours' counts and shares take in part of that weight.", "The d shell of La is wide enough to take in part of the neighbours' states, so its weight in the filled states and at the Fermi level can be too high.", "The f shell of La is empty in the free atom, so its count is mixed in from other states, and its weight in the filled states and at the Fermi level depends much on the projection.", "These states are calculated without spin–orbit coupling, which would split Ir 5d and Sb 5p."], "structure": {"cell": {"a": 4.401, "c": 10.837}, "sites": [["La", "2g", 0, 0.5, 0.2588], ["Ir", "1a", 0, 0, 0], ["Ir", "1b", 0.5, 0.5, 0], ["Ir", "2g", 0, 0.5, 0.626], ["Ga", "1c", 0.5, 0.5, 0.5], ["Sb", "1d", 0, 0, 0.5], ["Sb", "2g", 0, 0.5, 0.8633]], "relaxed_in": "r²SCAN", "starting_structure": "a calculated one from the Alexandria database"}, "values": {"filled_shells": {"La 5d": {"electrons_per_atom": 2.2, "centre_eV": -2.75, "lower_mark_eV": -7.9, "upper_mark_eV": -0.4}, "La 4f": {"electrons_per_atom": 0.2, "centre_eV": -1.97, "lower_mark_eV": -5.1, "upper_mark_eV": -0.3}, "Ir 5d": {"electrons_per_atom": 8.2, "centre_eV": -2.98, "lower_mark_eV": -5.2, "upper_mark_eV": -1.3}, "Ga 4s": {"electrons_per_atom": 1.2, "centre_eV": -6.83, "lower_mark_eV": -9.0, "upper_mark_eV": -2.5}, "Ga 4p": {"electrons_per_atom": 2.1, "centre_eV": -3.36, "lower_mark_eV": null, "upper_mark_eV": -0.4}, "Sb 5s": {"electrons_per_atom": 1.4, "centre_eV": -10.68, "lower_mark_eV": -11.6, "upper_mark_eV": -5.7}, "Sb 5p": {"electrons_per_atom": 3.2, "centre_eV": -4.47, "lower_mark_eV": -6.5, "upper_mark_eV": -1.2}}, "states_at_the_fermi_level_per_eV_per_atom": 0.54, "mean_states_per_eV_per_atom_in_ranges_from_the_fermi_level": {"−1.5 to 0 eV": 0.54, "−0.3 to 0 eV": 0.43, "0 to 0.3 eV": 0.64, "0 to 1.5 eV": 0.44}, "shares_at_the_fermi_level_percent": {"Ir 5d": 37, "La 5d": 26, "Sb 5p": 14, "Ga 4p": 10, "La 4f": 4, "Sb 5s": 1, "Ga 4s": 1, "the rest": 7}, "states_at_the_fermi_level_per_eV_per_atom_of_its_element": {"La 5d": 0.71, "La 4f": 0.096, "Ir 5d": 0.5, "Ga 4s": 0.052, "Ga 4p": 0.52, "Sb 5s": 0.022, "Sb 5p": 0.26}}, "ground_state": {"method": "r²SCAN", "program": "our DFT code", "energy_above_hull_meV_per_atom": 21, "magnetic_order": "none"}, "notes_on_the_results": {"notes": ["Part of Ga 4p lies far down, among the s bands, which pull its lower mark down to −8.4 eV, so that isn't given as a value.", "Within 1.5 eV of the Fermi level the density of states, per eV and atom and averaged over about 0.1 eV, is highest (0.79) at +0.35 eV. It stays above half of that from −0.23 to +0.58 eV. Within 1.5 eV of the Fermi level it is lowest (0.27) at the upper end of that range."]}, "run_times": {"this_property": ["Our DFT code, r²SCAN single point with density of states (10 atoms, 256 k-points, 1,350-point k-mesh for the density of states): 38 s on 16 vCPUs (AMD EPYC)."]}}